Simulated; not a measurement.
{"formula": "CaFe6As4", "space_group": "P-6m2", "property": "relaxed structure and formation energy", "method": {"name": "r²SCAN", "program": "dft", "known_error": "On magnetic metals in our tests, it missed measured formation enthalpies by 0.08 eV per atom and volumes by 2% on average. Its competing phases and elements may have used any of our builds. Put on one zero, their energies agreed within 0.13 meV per atom in nine of ten, but about one magnetic run in fifty ended in another state."}, "notes": ["A learned potential took the relaxation's first steps, and DFT finished it. No distortion of lower symmetry was looked for, except any that an order of spins or orbitals brings, so the crystal may be unstable against one.", "The hull is built from a list of measured and predicted phases of these elements, in the same method. Most of those were relaxed by a learned potential and then loosely by DFT, which in a few left the potential's cell as it was.", "In our tests the cohesive energies of 22 transition metals missed by 0.4 eV per atom on average, and a compound carries its elements' errors in proportion.", "The states at the Fermi level are averaged over about 0.1 eV.", "A label such as Fe1 counts that element's sites, in the structure's order.", "Our list of phases has no other structure of this formula, so none was compared.", "r²SCAN puts the magnetic metals Cr, Fe and Co too low in energy beside many of their compounds, so one that has been made can seem unstable, most of all where that element is among its competing phases. In our tests, the formation energies of CoSb, Co₂P, Zr₂Co, HfCo₂, FeGe, FeSi and Cr₃Si lay about 0.1 to 0.2 eV per atom above measured ones, but those of Pt's alloys with Cr or Fe (CrPt₃, FePt, FePt₃ and Fe₃Pt) lay about as far below.", "r²SCAN can give a metal moments that are too large, or that the real one lacks, and can choose the wrong order."], "caution": "Some of these results are doubtful; see the notes after them.", "values": {"formation_energy_eV_per_atom": -0.211, "energy_above_hull_meV_per_atom": 100, "cohesive_energy_eV_per_atom": 3.99, "band_gap_eV": 0.0, "states_at_fermi_level_per_eV_per_atom": 0.48, "unenhanced_sommerfeld_coefficient_mJ_per_K2_per_mol_of_atoms": 1.13, "density_g_per_cm3": 6.72, "volume_Å3_per_atom": 15.17, "magnetic_order": "antiferromagnetic", "kind_of_order_is_decided_in_this_method": true, "net_moment_μB_per_formula_unit": 0.0, "dimensions_of_bonding": 3, "is_polar": false, "nearest_neighbours_Å": {"Fe–As": 2.42, "Fe–Fe": 2.48, "Ca–As": 2.93}, "neighbours": {"Ca": "6 As at 2.93 Å [CaAs₆ trigonal prism]", "Fe1": "6 Fe (2 at 2.48 and 4 at 3.00 Å) and 5 As (4 at 2.58 and 1 at 2.63 Å)", "Fe2": "4 As (2 at 2.42 and 2 at 2.44 Å) and 6 Fe (2 at 2.54 and 4 at 3.00 Å) [FeAs₄ tetrahedron, angles 103 to 112°]", "As1": "9 Fe (6 at 2.44 and 3 at 2.63 Å)", "As2": "6 Fe (2 at 2.42 and 4 at 2.58 Å) and 2 Ca at 2.93 Å"}, "shortest_distances_of_other_pairs_Å": {"Ca–Fe": 3.24, "Ca–Ca": 3.89}, "lowest_mixture_of_other_formulas": [{"formula": "CaFeAs2", "space_group": "P2_1/m", "share_of_atoms": 0.364, "formation_energy_eV_per_atom": -0.736, "structure_is_from": "our own calculations"}, {"formula": "FeAs", "space_group": "Pnma", "share_of_atoms": 0.322, "formation_energy_eV_per_atom": -0.105, "structure_is_from": "the Materials Project"}, {"formula": "Fe14As", "space_group": "P-1", "share_of_atoms": 0.315, "formation_energy_eV_per_atom": -0.029, "structure_is_from": "our own calculations"}], "energy_above_that_mixture_meV_per_atom": 100}, "structure": {"cell": {"a": 7.041, "c": 3.886}, "sites": [["Ca", "1a", 0, 0, 0], ["Fe", "3j", 0.5494, 0.4506, 0], ["Fe", "3k", 0.2129, 0.7871, 0.5], ["As", "1c", "1/3", "2/3", 0], ["As", "3k", 0.8205, 0.1795, 0.5]], "relaxed_in": "r²SCAN", "before_relaxation": {"source": "a calculated one from the Alexandria database", "space_group": "P-6m2", "cell": {"a": 6.877, "c": 3.718}, "sites": [["Ca", "1a", 0, 0, 0], ["Fe", "3j", 0.5421, 0.4579, 0], ["Fe", "3k", 0.208, 0.792, 0.5], ["As", "1c", "1/3", "2/3", 0], ["As", "3k", 0.8164, 0.1836, 0.5]]}}, "notes_on_the_results": {"notes": ["Through its 6 As, Ca shares faces with 2 Ca, edges with 12 Fe, and corners with 12 Fe. Through its 5 As, Fe1 shares edges with 2 Ca and 8 Fe, and corners with 4 Ca and 12 Fe (Fe–As–Fe 120 to 128°). Through its 4 As, Fe2 shares edges with 2 Ca and 6 Fe, and corners with 14 Fe (Fe–As–Fe 106 to 145°).", "The formation energy is relative to fcc Ca, ferromagnetic bcc Fe and black As (not its usual form).", "In its magnetic order, a distortion strains the crystal by up to 0.5% and shifts atoms by up to 0.04 Å, which is averaged out in the structure that is given."]}, "run_times": {"relaxation_and_ground_state": ["The learned potential PET-OMat, first guess at the structure, which DFT may not use (11 atoms): 7 s on 4 vCPUs (AMD EPYC).", "r²SCAN single point, 13 runs (11 atoms): from 14 s to 78 s (both of those: 225 k-points, spin-polarised, light settings) on 4 vCPUs, summing to 7.3 min.", "r²SCAN single point, 10 runs (spin-polarised): from 10 s (11 atoms, 225 k-points, light settings) to 83 s (22 atoms, 162 k-points, light settings) on 16 vCPUs, summing to 6.3 min.", "r²SCAN relaxation, 11 runs (spin-polarised): from 18 s (11 atoms, 270 k-points, 4 steps) to 3.6 min (22 atoms, 135 k-points, 8 steps) on 16 vCPUs (Intel Xeon), summing to 17 min.", "r²SCAN single point with band energies (22 atoms, 256 k-points, bands at 220 k-points, spin-polarised): 7.7 min on 16 vCPUs (Intel Xeon).", "Together these used 8.8 vCPU-hours."]}}